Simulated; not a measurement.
{"formula": "YPtIn", "space_group": "P-62m", "property": "surface energy and work function", "of": {"face": "(1 0 -1 0)", "termination": "Y, with Pt at 0.48 Å beneath it as cut"}, "method": {"name": "r²SCAN on a slab", "program": "dft", "known_error": "In our r²SCAN tests, work functions were 0.2 eV too low on average and up to 0.7 (37 faces of 16 crystals), and five elements' mean surface energies within 21% of measurement; compounds' are untested."}, "notes": ["The surface stress is rough: in our test on one face of a metal, it went from 0.8 to 1.9 N/m with the mesh and the thickness.", "The cut breaks 13.6 Y–In (3.20 Å), 13.6 Y–Pt (3.02 Å) and 6.8 Pt–In (2.87 Å) bonds per nm², for the two new faces together.", "The slab is bare and stoichiometric. A learned potential (PET-OMat) chose its cut and starting positions, from which r²SCAN relaxed it. A reconstruction may have been missed, and no other thickness was tried.", "The values leave out spin–orbit coupling."], "caution": "The crystal's structure or ground state is in some doubt; see the notes after the results.", "values": {"surface_energy_J_per_m2": 1.43, "work_function_eV": 3.52, "tensile_surface_stress_averaged_over_directions_N_per_m": 1.0, "outer_atoms_move_out_from_slab_middle_A": {"Y": -0.25}}, "structure": {"cell": {"a": 7.642, "c": 3.858}, "sites": [["Y", "3f", 0.4067, 0, 0], ["Pt", "1a", 0, 0, 0], ["Pt", "2d", "1/3", "2/3", 0.5], ["In", "3g", 0.7404, 0, 0.5]], "relaxed_in": "r²SCAN", "starting_structure": "a calculated one from the Materials Project", "slab": {"atoms": 18, "thickness_A": 13.2, "surface_cell": {"a": 3.86, "b": 7.64, "gamma": 90.0}}}, "ground_state": {"method": "r²SCAN", "program": "dft", "energy_above_hull_meV_per_atom": 0, "magnetic_order": "none"}, "notes_on_the_results": {"notes": ["The remaining notes are on the crystal's structure and ground state.", "Learned potentials relaxed some other structures of this formula and put them higher, and DFT didn't calculate them, so one may still be lower."]}, "run_times": {"this_property": ["The learned potential PET-OMat, first guess at the structure, which DFT may not use (9 atoms): 15 s on 4 vCPUs (AMD EPYC).", "The learned potential PET-OMat, screening and relaxations of candidate slabs, 3 runs (at most 112 atoms): from 28 s (1 face) to 2.4 min (11 faces) on 16 vCPUs, summing to 3.7 min.", "r²SCAN relaxation in a fixed cell, 3 runs (cell with vacuum): from 31 s (27 atoms, 25 k-points, 5 steps) to 79 s (36 atoms, 25 k-points, 5 steps) on 16 vCPUs (AMD EPYC), summing to 2.5 min.", "r²SCAN single point, 3 runs (cell with vacuum): from 38 s (27 atoms, 64 k-points) to 2.5 min (36 atoms, 49 k-points) on 16 vCPUs (AMD EPYC), summing to 3.9 min.", "r²SCAN single point, 3 runs (9 atoms): from 40 s (1,088 k-points) to 1.9 min (1,120 k-points) on 4 vCPUs (AMD EPYC), summing to 4.6 min.", "Together these used 3.0 vCPU-hours.", "These runs were for 3 cuts of its faces together."]}}